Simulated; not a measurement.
{"pair": "Ge–Ge", "atomic_numbers": [32, 32], "series": ["Short-range repulsion between Ge and another atom", "Short-range repulsion between two atoms of one element"], "about": "The energy of two neutral atoms as they're pushed together, over that of the separate atoms in the same method. It sets how an ion scatters and slows in plasma etching, sputtering and implantation. Each value is that of the lowest electronic state found with the nuclei at rest. A real collision can be too fast to stay in that state, and can eject electrons, and in a solid the neighbours change the last few eV.", "method": "All-electron calculations in PySCF, spin-unrestricted, with scalar relativity (spin-free X2C), Gaussian nuclei, density fitting and no spin–orbit coupling. The basis is Dyall's uncontracted all-electron triple-zeta one, to which we added even-tempered diffuse functions, and d and f functions in its gaps. It has no counterpoise correction. Of the functionals, r²SCAN is the main one, and only ωB97M-V has a term for dispersion.", "search": "At each distance r²SCAN searched the spins and the numbers of filled σ, π, δ and φ orbitals, in the like double-zeta basis, with real orbitals and the symmetry C2v. It moved one electron at a time, tried the neighbouring distances' configurations and orbitals, and tried opposite spins on the two atoms. The other methods ranked up to twelve of its configurations within 2 eV of its lowest, in that basis. Its own lowest few and each of theirs were then run in the triple-zeta basis, where each method gives its lowest. They all start from r²SCAN's orbitals, so they can miss a state that it puts higher or lacks, as where Hartree–Fock would part the two spins further, or slide into another of the same symmetry. No solution's stability was tested, so one may be a saddle point, and too high. For each free atom, up to eight within 2 eV were run in every method. A d-block atom was also run from every high-spin filling of its s and d orbitals, and of their hybrids. Under about 100 eV, Hartree–Fock then made a like search of its own for the pair, and gives the lower of its two results. MP2 and CCSD(T) weren't run on that search's states.", "correlated_methods": "CCSD(T) is unrestricted MP2 in the triple-zeta basis, plus the difference between CCSD(T) and MP2 in the double-zeta one, without its highest empty orbitals. For the pair it's the lowest over the configurations that are lowest in r²SCAN, ωB97M-V or MP2. A run with an amplitude over 0.6 has broken down, and isn't counted, for the pair or for an atom. CCSD(T) also needs the same Hartree–Fock determinant in both bases. So under 100 eV it isn't given where a jump in the difference between their MP2 correlation energies suggests otherwise, as at about 0.2% of points. MP2 and CCSD(T) correlate the outer 28 of the 64 electrons, and are given only at distances where a gap still lies between those and the rest. In MP2 tests of four heavy pairs that freeze shallow shells, that raised the repulsion by up to 4% at 20 to 110 eV, and by up to 16% at a few eV.", "formulas": "ZBL, Kr–C and Molière aren't calculations of this pair. They're the general screened Coulomb formulas that simulators of sputtering and implantation use, with the last two on Firsov's screening length, as in SDTrimSP's manual (Mutzke et al., report IPP 2019-02).", "numerical_checks": "A sample of 89 pairs was searched again, about twice as widely. Atoms with open d shells are the hardest to search, and there is one such atom in 39 of those pairs, and two in 14. Of the sample's 1845 distances, the second search was over 0.05 eV lower at 5 (at worst by 0.08 eV, for Mg–La at 2.2 Å, or 4% of its energy of 2.11 eV), and the first at 4 (at worst by 0.12 eV, for Br–Zr at 2 Å, or 7.1% of its energy of -1.67 eV). At 24 test geometries of 12 pairs, a much finer grid, exact integrals on the same density, and dropping fewer nearly dependent functions each moved r²SCAN's repulsion by at most 0.004 eV, and at most 0.7%.", "lab_check": "This sort of pair hasn't been checked against measurements, which we have only for pairs of noble gases. Pairs of noble gases missed our check against 26 curves of 14 pairs, which were fitted to the scattering of fast beams between 1954 and 1974, and mostly come from one review (Leonas, Sov. Phys. Usp. 15, 266 (1973)). At the middles of those curves, from 0.4 to 78 eV, r²SCAN's closest approach is off by a mean 5.4% (the mark was 5%, the signed mean is +3.7% and the worst 13%), CCSD(T)'s by 5.4% and the ZBL formula's by 9.7%. In its changes between pairs, of a mean 0.61 Å, r²SCAN is off by 21% (the mark was a third), with the right sign in 219 of the 222 over 0.1 Å.", "free_atoms_in_r²SCAN": {"Ge": {"spin": 2, "highest_filled_level_eV": -4.69}}, "energies_eV": [{"distance_Å": 0.25, "r²SCAN": 10404.0, "LDA": 10382.5, "PBE0": 10398.7, "ωB97M-V": 10404.3, "Hartree–Fock": 10409.1, "ZBL": 10629.5, "Kr–C": 10488.5, "Molière": 10500.0}, {"distance_Å": 0.3, "r²SCAN": 6850.5, "LDA": 6833.2, "PBE0": 6846.5, "ωB97M-V": 6850.8, "Hartree–Fock": 6856.6, "ZBL": 6886.1, "Kr–C": 6843.7, "Molière": 7095.9}, {"distance_Å": 0.35, "r²SCAN": 4514.4, "LDA": 4501.8, "PBE0": 4511.3, "ωB97M-V": 4514.8, "Hartree–Fock": 4515.9, "ZBL": 4656.8, "Kr–C": 4650.2, "Molière": 5018.5}, {"distance_Å": 0.4, "r²SCAN": 3100.9, "LDA": 3091.1, "PBE0": 3098.7, "ωB97M-V": 3101.6, "Hartree–Fock": 3101.8, "ZBL": 3256.7, "Kr–C": 3259.2, "Molière": 3664.6}, {"distance_Å": 0.45, "r²SCAN": 2221.4, "LDA": 2213.2, "PBE0": 2220.8, "ωB97M-V": 2223.8, "Hartree–Fock": 2225.7, "ZBL": 2339.8, "Kr–C": 2341.8, "Molière": 2738.4}, {"distance_Å": 0.5, "r²SCAN": 1620.9, "LDA": 1612.6, "PBE0": 1620.9, "ωB97M-V": 1623.1, "Hartree–Fock": 1630.2, "ZBL": 1718.6, "Kr–C": 1717.6, "Molière": 2081.4}, {"distance_Å": 0.6, "r²SCAN": 898.5, "LDA": 892.7, "PBE0": 898.0, "ωB97M-V": 899.7, "Hartree–Fock": 902.0, "ZBL": 976.5, "Kr–C": 971.3, "Molière": 1246.5}, {"distance_Å": 0.7, "r²SCAN": 527.8, "LDA": 523.7, "PBE0": 528.3, "ωB97M-V": 529.5, "Hartree–Fock": 532.5, "MP2": 529.2, "CCSD(T)": 529.8, "ZBL": 584.7, "Kr–C": 578.4, "Molière": 771.5}, {"distance_Å": 0.8, "r²SCAN": 297.2, "LDA": 293.9, "PBE0": 297.7, "ωB97M-V": 298.4, "Hartree–Fock": 300.7, "MP2": 296.6, "CCSD(T)": 297.4, "ZBL": 363.9, "Kr–C": 358.2, "Molière": 488.3}, {"distance_Å": 0.9, "r²SCAN": 170.9, "LDA": 168.4, "PBE0": 171.5, "ωB97M-V": 172.0, "Hartree–Fock": 173.9, "MP2": 170.2, "CCSD(T)": 170.9, "ZBL": 233.4, "Kr–C": 228.4, "Molière": 314.2}, {"distance_Å": 1.0, "r²SCAN": 102.0, "LDA": 99.94, "PBE0": 102.7, "ωB97M-V": 103.0, "Hartree–Fock": 105.0, "MP2": 101.4, "CCSD(T)": 102.1, "ZBL": 153.4, "Kr–C": 149.0, "Molière": 204.8}, {"distance_Å": 1.1, "r²SCAN": 62.6, "LDA": 60.78, "PBE0": 63.29, "ωB97M-V": 63.54, "Hartree–Fock": 65.8, "MP2": 62.14, "CCSD(T)": 62.81, "ZBL": 103.0, "Kr–C": 98.81, "Molière": 134.8}, {"distance_Å": 1.2, "r²SCAN": 38.93, "LDA": 37.24, "PBE0": 39.57, "ωB97M-V": 39.79, "Hartree–Fock": 42.29, "MP2": 38.57, "CCSD(T)": 39.23, "ZBL": 70.43, "Kr–C": 66.43, "Molière": 89.48}, {"distance_Å": 1.3, "r²SCAN": 24.09, "LDA": 22.48, "PBE0": 24.66, "ωB97M-V": 24.86, "Hartree–Fock": 27.54, "MP2": 23.78, "CCSD(T)": 24.42, "ZBL": 48.98, "Kr–C": 45.13, "Molière": 59.82}, {"distance_Å": 1.4, "r²SCAN": 14.5, "LDA": 12.98, "PBE0": 15.02, "ωB97M-V": 15.21, "Hartree–Fock": 17.96, "MP2": 14.23, "CCSD(T)": 14.82, "ZBL": 34.59, "Kr–C": 30.91, "Molière": 40.22}, {"distance_Å": 1.5, "r²SCAN": 8.231, "LDA": 6.786, "PBE0": 8.687, "ωB97M-V": 8.887, "Hartree–Fock": 11.59, "MP2": 7.965, "CCSD(T)": 8.513, "ZBL": 24.77, "Kr–C": 21.32, "Molière": 27.19}, {"distance_Å": 1.6, "r²SCAN": 4.135, "LDA": 2.766, "PBE0": 4.536, "ωB97M-V": 4.744, "Hartree–Fock": 7.348, "MP2": 3.869, "CCSD(T)": 4.361, "ZBL": 17.98, "Kr–C": 14.78, "Molière": 18.46}, {"distance_Å": 1.8, "r²SCAN": -0.199, "LDA": -1.381, "PBE0": 0.115, "ωB97M-V": 0.318, "Hartree–Fock": 2.18, "MP2": -0.414, "CCSD(T)": -0.039, "ZBL": 9.798, "Kr–C": 7.206, "Molière": 8.604}, {"distance_Å": 2.0, "r²SCAN": -2.312, "LDA": -3.125, "PBE0": -2.045, "ωB97M-V": -1.811, "Hartree–Fock": -0.104, "MP2": -2.1, "CCSD(T)": -1.948, "ZBL": 5.554, "Kr–C": 3.562, "Molière": 4.061}], "closest_approach": {"about": "The turning point of a head-on collision with that energy in the centre-of-mass frame, by interpolating each method's energies.", "values": [{"energy_eV": 1, "distance_Å": {"r²SCAN": 1.728, "LDA": 1.665, "PBE0": 1.746, "ωB97M-V": 1.758, "Hartree–Fock": 1.863, "MP2": 1.711, "CCSD(T)": 1.735, "ZBL": 2.673, "Kr–C": 2.368, "Molière": 2.38}, "formulas'_errors_in_%_of_r²SCAN's_distance": {"ZBL": 54.7, "Kr–C": 37.1, "Molière": 37.8}, "of_the_methods_but_Hartree–Fock": {"spread_in_%_of_r²SCAN's_distance": 5.4, "against_ZBL": "all stop the atoms closer together"}}, {"energy_eV": 3, "distance_Å": {"r²SCAN": 1.639, "LDA": 1.593, "PBE0": 1.653, "ωB97M-V": 1.661, "Hartree–Fock": 1.76, "MP2": 1.629, "CCSD(T)": 1.646, "ZBL": 2.231, "Kr–C": 2.049, "Molière": 2.081}, "formulas'_errors_in_%_of_r²SCAN's_distance": {"ZBL": 36.1, "Kr–C": 25.1, "Molière": 27.0}, "of_the_methods_but_Hartree–Fock": {"spread_in_%_of_r²SCAN's_distance": 4.2, "against_ZBL": "all stop the atoms closer together"}}, {"energy_eV": 10, "distance_Å": {"r²SCAN": 1.467, "LDA": 1.443, "PBE0": 1.475, "ωB97M-V": 1.479, "Hartree–Fock": 1.534, "MP2": 1.463, "CCSD(T)": 1.472, "ZBL": 1.793, "Kr–C": 1.708, "Molière": 1.76}, "formulas'_errors_in_%_of_r²SCAN's_distance": {"ZBL": 22.2, "Kr–C": 16.4, "Molière": 20.0}, "of_the_methods_but_Hartree–Fock": {"spread_in_%_of_r²SCAN's_distance": 2.5, "against_ZBL": "all stop the atoms closer together"}}, {"energy_eV": 30, "distance_Å": {"r²SCAN": 1.255, "LDA": 1.243, "PBE0": 1.259, "ωB97M-V": 1.26, "Hartree–Fock": 1.28, "MP2": 1.252, "CCSD(T)": 1.257, "ZBL": 1.442, "Kr–C": 1.408, "Molière": 1.475}, "formulas'_errors_in_%_of_r²SCAN's_distance": {"ZBL": 14.9, "Kr–C": 12.2, "Molière": 17.5}, "of_the_methods_but_Hartree–Fock": {"spread_in_%_of_r²SCAN's_distance": 1.3, "against_ZBL": "all stop the atoms closer together"}}, {"energy_eV": 100, "distance_Å": {"r²SCAN": 1.004, "LDA": 1.0, "PBE0": 1.005, "ωB97M-V": 1.006, "Hartree–Fock": 1.01, "MP2": 1.003, "CCSD(T)": 1.004, "ZBL": 1.108, "Kr–C": 1.097, "Molière": 1.173}, "formulas'_errors_in_%_of_r²SCAN's_distance": {"ZBL": 10.3, "Kr–C": 9.3, "Molière": 16.8}, "of_the_methods_but_Hartree–Fock": {"spread_in_%_of_r²SCAN's_distance": 0.6, "against_ZBL": "all stop the atoms closer together"}}, {"energy_eV": 300, "distance_Å": {"r²SCAN": 0.798, "LDA": 0.796, "PBE0": 0.799, "ωB97M-V": 0.799, "Hartree–Fock": 0.8, "MP2": 0.798, "CCSD(T)": 0.798, "ZBL": 0.843, "Kr–C": 0.839, "Molière": 0.911}, "formulas'_errors_in_%_of_r²SCAN's_distance": {"ZBL": 5.6, "Kr–C": 5.1, "Molière": 14.1}, "of_the_methods_but_Hartree–Fock": {"spread_in_%_of_r²SCAN's_distance": 0.3, "against_ZBL": "all stop the atoms closer together"}}, {"energy_eV": 1000, "distance_Å": {"r²SCAN": 0.581, "LDA": 0.58, "PBE0": 0.581, "ωB97M-V": 0.581, "Hartree–Fock": 0.582, "ZBL": 0.596, "Kr–C": 0.595, "Molière": 0.645}, "formulas'_errors_in_%_of_r²SCAN's_distance": {"ZBL": 2.5, "Kr–C": 2.3, "Molière": 11.1}, "of_the_methods_but_Hartree–Fock": {"spread_in_%_of_r²SCAN's_distance": 0.2, "against_ZBL": "all stop the atoms closer together"}}, {"energy_eV": 3000, "distance_Å": {"r²SCAN": 0.4047, "LDA": 0.4043, "PBE0": 0.4046, "ωB97M-V": 0.4048, "Hartree–Fock": 0.4048, "ZBL": 0.4121, "Kr–C": 0.4122, "Molière": 0.434}, "formulas'_errors_in_%_of_r²SCAN's_distance": {"ZBL": 1.8, "Kr–C": 1.9, "Molière": 7.2}, "of_the_methods_but_Hartree–Fock": {"spread_in_%_of_r²SCAN's_distance": 0.1, "against_ZBL": "all stop the atoms closer together"}}]}, "momentum_transfer_cross_section": {"about": "The classical scattering integral of 1 − cos θ over the impact area, at that energy in the centre-of-mass frame, by our own quadrature. A calculated curve counts only where it's positive, so the pair's attraction is left out. The nuclear stopping is the energy that the moving atom loses to one at rest, integrated over the impact area, and so is that area times half its loss in a head-on collision. It's for the elements' mean masses, and leaves out electronic stopping.", "values": [{"energy_eV": 100, "area_Å²": {"r²SCAN": 3.66, "LDA": 3.63, "PBE0": 3.68, "ωB97M-V": 3.68, "Hartree–Fock": 3.73, "MP2": 3.66, "CCSD(T)": 3.67, "ZBL": 4.52, "Kr–C": 4.42, "Molière": 4.98}, "formulas'_errors_in_%_of_r²SCAN's_area": {"ZBL": 23.4, "Kr–C": 20.5, "Molière": 35.8}, "nuclear_stopping": {"Ge on Ge": {"energy_in_the_laboratory_eV": 200, "eV_Å²": {"r²SCAN": 366.0, "ZBL": 452.0}}}}, {"energy_eV": 300, "area_Å²": {"r²SCAN": 2.34, "LDA": 2.33, "PBE0": 2.34, "ωB97M-V": 2.34, "Hartree–Fock": 2.35, "MP2": 2.34, "CCSD(T)": 2.34, "ZBL": 2.69, "Kr–C": 2.67, "Molière": 3.11}, "formulas'_errors_in_%_of_r²SCAN's_area": {"ZBL": 15.1, "Kr–C": 14.0, "Molière": 33.0}, "nuclear_stopping": {"Ge on Ge": {"energy_in_the_laboratory_eV": 600, "eV_Å²": {"r²SCAN": 702.0, "ZBL": 808.0}}}}, {"energy_eV": 1000, "area_Å²": {"r²SCAN": 1.32, "LDA": 1.32, "PBE0": 1.32, "ωB97M-V": 1.33, "Hartree–Fock": 1.33, "ZBL": 1.4, "Kr–C": 1.4, "Molière": 1.66}, "formulas'_errors_in_%_of_r²SCAN's_area": {"ZBL": 5.8, "Kr–C": 5.3, "Molière": 25.0}, "nuclear_stopping": {"Ge on Ge": {"energy_in_the_laboratory_eV": 2000, "eV_Å²": {"r²SCAN": 1320.0, "ZBL": 1400.0}}}}, {"energy_eV": 3000, "area_Å²": {"r²SCAN": 0.679, "LDA": 0.677, "PBE0": 0.678, "ωB97M-V": 0.679, "Hartree–Fock": 0.68, "ZBL": 0.702, "Kr–C": 0.702, "Molière": 0.807}, "formulas'_errors_in_%_of_r²SCAN's_area": {"ZBL": 3.5, "Kr–C": 3.5, "Molière": 18.9}, "nuclear_stopping": {"Ge on Ge": {"energy_in_the_laboratory_eV": 6000, "eV_Å²": {"r²SCAN": 2040.0, "ZBL": 2110.0}}}}]}, "electronic_states": {"about": "In r²SCAN. The screening is the energy as a share of the bare nuclei's repulsion. The spin is the excess of electrons with one spin over those with the other, or 2S. Where S² is well over S(S + 1), the determinant mixes several spin states, and its spin needn't be the true ground state's. Other methods' spins are given where their lowest configuration's differs. A dipole is positive if the second atom's end is. The next configuration's energy is over the lowest's, and is given only where one that was run lies within 1 eV. It has to differ in its numbers of σ, π, δ or φ electrons, or of doubly filled orbitals.", "values": [{"distance_Å": 0.25, "screening": 0.176, "electrons": "26 σ, 26 π, 12 δ", "spin": 2, "S²": 2.0, "highest_filled_level_eV": -1.64, "next_configuration_eV": 0.96, "starts_tried": 11}, {"distance_Å": 0.3, "screening": 0.139, "electrons": "28 σ, 24 π, 12 δ", "spin": 0, "S²": 0.0, "highest_filled_level_eV": -3.05, "starts_tried": 6}, {"distance_Å": 0.35, "screening": 0.107, "electrons": "28 σ, 24 π, 12 δ", "spin": 0, "S²": 0.0, "highest_filled_level_eV": -5.45, "starts_tried": 8}, {"distance_Å": 0.4, "screening": 0.0841, "electrons": "28 σ, 24 π, 12 δ", "spin": 0, "S²": 0.0, "highest_filled_level_eV": -4.25, "starts_tried": 15}, {"distance_Å": 0.45, "screening": 0.0678, "electrons": "27 σ, 27 π, 10 δ", "spin": 4, "S²": 6.0, "highest_filled_level_eV": -3.76, "next_configuration_eV": 0.4, "starts_tried": 22}, {"distance_Å": 0.5, "screening": 0.055, "electrons": "27 σ, 28 π, 9 δ", "spin": 2, "S²": 2.01, "highest_filled_level_eV": -1.85, "spin_in_other_methods": {"LDA": 0, "PBE0": 0, "ωB97M-V": 0}, "next_configuration_eV": 0.1, "starts_tried": 17}, {"distance_Å": 0.6, "screening": 0.0366, "electrons": "28 σ, 28 π, 8 δ", "spin": 0, "S²": 0.0, "highest_filled_level_eV": -2.37, "next_configuration_eV": 0.93, "starts_tried": 13}, {"distance_Å": 0.7, "screening": 0.0251, "electrons": "28 σ, 28 π, 8 δ", "spin": 2, "S²": 2.0, "highest_filled_level_eV": -2.22, "starts_tried": 13}, {"distance_Å": 0.8, "screening": 0.0161, "electrons": "28 σ, 28 π, 8 δ", "spin": 0, "S²": 0.0, "highest_filled_level_eV": -7.35, "starts_tried": 6}, {"distance_Å": 0.9, "screening": 0.0104, "electrons": "28 σ, 28 π, 8 δ", "spin": 0, "S²": 0.0, "highest_filled_level_eV": -7.81, "starts_tried": 5}, {"distance_Å": 1.0, "screening": 0.00692, "electrons": "28 σ, 28 π, 8 δ", "spin": 0, "S²": 0.0, "highest_filled_level_eV": -7.85, "starts_tried": 5}, {"distance_Å": 1.1, "screening": 0.00467, "electrons": "28 σ, 28 π, 8 δ", "spin": 0, "S²": 0.0, "highest_filled_level_eV": -7.47, "starts_tried": 5}, {"distance_Å": 1.2, "screening": 0.00317, "electrons": "28 σ, 28 π, 8 δ", "spin": 0, "S²": 0.0, "highest_filled_level_eV": -7.14, "starts_tried": 6}, {"distance_Å": 1.3, "screening": 0.00212, "electrons": "28 σ, 28 π, 8 δ", "spin": 0, "S²": 0.0, "highest_filled_level_eV": -6.85, "starts_tried": 10}, {"distance_Å": 1.4, "screening": 0.00138, "electrons": "28 σ, 28 π, 8 δ", "spin": 0, "S²": 0.0, "highest_filled_level_eV": -6.59, "starts_tried": 10}, {"distance_Å": 1.5, "screening": 0.000837, "electrons": "28 σ, 28 π, 8 δ", "spin": 0, "S²": 0.0, "highest_filled_level_eV": -6.34, "starts_tried": 10}, {"distance_Å": 1.6, "screening": 0.000449, "electrons": "28 σ, 28 π, 8 δ", "spin": 0, "S²": 0.0, "highest_filled_level_eV": -6.12, "next_configuration_eV": 0.88, "starts_tried": 11}, {"distance_Å": 1.8, "screening": -2.43e-05, "electrons": "29 σ, 27 π, 8 δ", "spin": 2, "S²": 2.01, "highest_filled_level_eV": -5.67, "spin_in_other_methods": {"LDA": 0, "MP2": 0, "CCSD(T)": 0}, "next_configuration_eV": 0.06, "starts_tried": 22}, {"distance_Å": 2.0, "screening": -0.000314, "electrons": "29 σ, 27 π, 8 δ", "spin": 2, "S²": 2.01, "highest_filled_level_eV": -5.32, "next_configuration_eV": 0.54, "starts_tried": 29}]}, "convergence_with_the_basis": [{"distance_Å": 0.4, "r²SCAN_eV": {"double_zeta": 3157.8, "triple_zeta": 3100.9, "quadruple_zeta": 3095.6}, "triple_over_quadruple_in_%": 0.2}, {"distance_Å": 0.8, "r²SCAN_eV": {"double_zeta": 299.0, "triple_zeta": 297.2, "quadruple_zeta": 296.8}, "triple_over_quadruple_in_%": 0.1}, {"distance_Å": 1.3, "r²SCAN_eV": {"double_zeta": 24.24, "triple_zeta": 24.09, "quadruple_zeta": 23.97}, "triple_over_quadruple_in_%": 0.5}, {"distance_Å": 1.6, "r²SCAN_eV": {"double_zeta": 4.213, "triple_zeta": 4.135, "quadruple_zeta": 4.102}, "triple_over_quadruple_in_%": 0.8}], "against_VASP": {"about": "How close VASP's PAW files can come. These are other runs than those above: r²SCAN without spin and with Fermi smearing of 0.3 eV, for the pair and its atoms, so that both codes treat spin and occupations alike. The values are free energies. VASP had its PBE-made files, a cubic box of 11 Å and the stated cutoff. Its error is against PySCF with all electrons, and includes those of its frozen cores, its overlapping spheres, its cutoff and its box, and that of PySCF's basis. The box's reached 3.5% in tests with Cs, at 3 eV. VASP's error is given as a percentage only where the all-electron repulsion is over 3 eV. A null is a run that didn't converge or finish, as VASP's may not where its spheres overlap far.", "values": [{"distance_Å": 0.9, "all_electrons_eV": 170.7, "VASP_eV": {"Ge at 400 eV": 92.05, "Ge_d at 400 eV": 150.1, "Ge_sv_GW at 900 eV": 352.9}, "error_in_%": {"Ge at 400 eV": -46.1, "Ge_d at 400 eV": -12.1, "Ge_sv_GW at 900 eV": 106.7}}, {"distance_Å": 1.0, "all_electrons_eV": 101.8, "VASP_eV": {"Ge at 400 eV": 67.97, "Ge_d at 400 eV": 86.45, "Ge_sv_GW at 900 eV": 188.7}, "error_in_%": {"Ge at 400 eV": -33.2, "Ge_d at 400 eV": -15.1, "Ge_sv_GW at 900 eV": 85.3}}, {"distance_Å": 1.1, "all_electrons_eV": 62.45, "VASP_eV": {"Ge at 400 eV": 48.93, "Ge_d at 400 eV": 52.15, "Ge_sv_GW at 900 eV": 100.6}, "error_in_%": {"Ge at 400 eV": -21.6, "Ge_d at 400 eV": -16.5, "Ge_sv_GW at 900 eV": 61.1}}, {"distance_Å": 1.2, "all_electrons_eV": 38.78, "VASP_eV": {"Ge at 400 eV": 34.05, "Ge_d at 400 eV": 33.04, "Ge_sv_GW at 900 eV": 53.98}, "error_in_%": {"Ge at 400 eV": -12.2, "Ge_d at 400 eV": -14.8, "Ge_sv_GW at 900 eV": 39.2}}, {"distance_Å": 1.3, "all_electrons_eV": 23.92, "VASP_eV": {"Ge at 400 eV": 22.65, "Ge_d at 400 eV": 21.47, "Ge_sv_GW at 900 eV": 29.06}, "error_in_%": {"Ge at 400 eV": -5.3, "Ge_d at 400 eV": -10.3, "Ge_sv_GW at 900 eV": 21.5}}, {"distance_Å": 1.4, "all_electrons_eV": 14.33, "VASP_eV": {"Ge at 400 eV": 14.2, "Ge_d at 400 eV": 13.77, "Ge_sv_GW at 900 eV": 15.53}, "error_in_%": {"Ge at 400 eV": -0.9, "Ge_d at 400 eV": -3.9, "Ge_sv_GW at 900 eV": 8.4}}, {"distance_Å": 1.5, "all_electrons_eV": 8.022, "VASP_eV": {"Ge at 400 eV": 8.149, "Ge_d at 400 eV": 8.321, "Ge_sv_GW at 900 eV": 8.036}, "error_in_%": {"Ge at 400 eV": 1.6, "Ge_d at 400 eV": 3.7, "Ge_sv_GW at 900 eV": 0.2}}, {"distance_Å": 1.6, "all_electrons_eV": 3.848, "VASP_eV": {"Ge at 400 eV": 3.968, "Ge_d at 400 eV": 4.327, "Ge_sv_GW at 900 eV": 3.693}, "error_in_%": {"Ge at 400 eV": 3.1, "Ge_d at 400 eV": 12.5, "Ge_sv_GW at 900 eV": -4.0}}, {"distance_Å": 1.8, "all_electrons_eV": -0.755, "VASP_eV": {"Ge at 400 eV": -0.716, "Ge_d at 400 eV": -0.611, "Ge_sv_GW at 900 eV": -0.749}}, {"distance_Å": 2.0, "all_electrons_eV": -2.698, "VASP_eV": {"Ge at 400 eV": -2.686, "Ge_d at 400 eV": -2.696, "Ge_sv_GW at 900 eV": -2.677}}, {"distance_Å": 2.2, "all_electrons_eV": -3.365, "VASP_eV": {"Ge at 400 eV": -3.368, "Ge_d at 400 eV": -3.369, "Ge_sv_GW at 900 eV": -3.361}}]}, "run_times": ["a free atom's levels in PySCF, in r²SCAN and then Hartree–Fock, to choose its frozen core (1 atoms): 3 s on 16 vCPUs (AMD EPYC).", "all-electron runs of a free atom in PySCF: a search of its configurations in r²SCAN, and then LDA, PBE0, ωB97M-V, Hartree–Fock, MP2 and CCSD(T) (1 atoms): 18 s on 16 vCPUs (AMD EPYC).", "all-electron runs of the pair at each distance in PySCF: a search of its configurations in r²SCAN, and then LDA, PBE0, ωB97M-V, Hartree–Fock, MP2 and CCSD(T) (2 atoms): 1,192 s on 32 vCPUs (AMD EPYC).", "a search of the pair's configurations, in all-electron Hartree–Fock in PySCF (2 atoms): 419 s on 16 vCPUs (AMD EPYC).", "all-electron r²SCAN single points without spin in PySCF, of the pair and its atoms (2 atoms): 83 s on 16 vCPUs (AMD EPYC)."]}